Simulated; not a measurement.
{"material": "amorphous Hf₅₁Ti₃₉Zr₁₀ oxide", "family": "amorphous high-κ oxides", "design": {"base": "Hf", "second": "Zr", "second_percent": 10, "third": "Ti", "third_percent": 39, "fourth": null, "fourth_percent": 0, "nitrogen": 0}, "nominal_atomic_percent": {"Hf": 17.0, "O": 66.67, "Ti": 13.0, "Zr": 3.33}, "method": "The learned potential PET-MAD-S 1.6 cooled 6 melts of about 100 atoms (starting temperature 4000 to 4300 K) at 88 to 280 K/ps, with its pressure corrected to DFT's, to 45% of their starting temperature, and then to 300 K in a few ps. r²SCAN+rVV10 then relaxed each glass's atoms and volume at 0 K. Springs kept the hot anions from pairing. So fast a quench leaves more disorder than a real glass has, and the composition may really crystallise or unmix. VASP then calculated the cells in r²SCAN+rVV10 at one k-point, without spin. A cell counts as relaxed if no force is over 0.15 eV/Å. A learned potential proposes how the ions follow a strain or a field, and directions in which it slides are pinned. That can leave one cell's modulus a fifth too high. The moduli are Voigt's averages, an upper bound. Neighbours are counted within 1.32 times the cation's usual distance to its three nearest anions, and their means are over the cations. The mean bond length averages each kind of bond's median. The formation energy is from the elements' crystals and molecules, whose runs had their own cutoff and k-meshes, with no correction. The electrons' responses are plain r²SCAN's. The spectrum is of independent electrons on a finer mesh, with the empty bands raised by HSE06's shift. Tauc's line is fitted where α is 30,000 to 200,000 per cm, and no gap is given where it ends well below the cells' lowest transitions. The index is at 633 nm, from ε∞ in a finite field, with that spectrum's dispersion.", "check_against_measurements": {"summary": "Against measurements on dense films and bulk glasses of oxides and oxynitrides, this method's mean error, and its root-mean-square error in a change, were: density 1% low and 5% (45 cases); Young's modulus 18% low and 21% (29 cases); index 1% high and 3% (34 cases); dielectric constant κ 3% low and 37% (76 cases); Tauc gap 13% low and 23% (31 cases, and 1 with no value). Over amorphous materials of all sorts, they were 1% high and 2% for 50 bond lengths, and 1% high and 13% for 53 coordination numbers. No formation energy or thermal conductivity was compared.", "properties": {"density": {"bar": "met", "least_change_taken_as_resolved": "12%"}, "Young's modulus": {"bar": "missed, with an error in a change of 21% (23% among films), against a bar of 11% and 64% for predicting no change", "least_change_taken_as_resolved": "26%"}, "refractive index": {"bar": "missed, with an error in a change of 4.1% among films, against a bar of 3.5% and 19% for predicting no change", "least_change_taken_as_resolved": "7%"}, "dielectric constant κ": {"bar": "missed, with an error in a change of 37% (45% among films), against a bar of 15% and 90% for predicting no change", "least_change_taken_as_resolved": "57%"}, "Tauc gap": {"bar": "missed, with an error in a change of 23%, against a bar of 9% and 39% for predicting no change", "least_change_taken_as_resolved": "26%"}, "mean bond length": {"bar": "missed, with an error in a change of 2.7% among films, against a bar of 2% and 22% for predicting no change", "least_change_taken_as_resolved": "4%"}, "mean coordination number": {"bar": "missed, with an error in a change of 13% (15% among films), against a bar of 10% and 69% for predicting no change", "least_change_taken_as_resolved": "17%"}}}, "density_g_per_cm3": {"mean": 6.919, "standard_error": 0.043, "cells": 6}, "youngs_modulus_gpa": {"mean": 125.722, "standard_error": 5.615, "cells": 6}, "refractive_index": {"mean": 2.201, "standard_error": 0.016, "cells": 4}, "static_dielectric_constant": {"mean": 21.487, "standard_error": 0.953, "cells": 4}, "tauc_gap_ev": {"mean": 4.28, "standard_error": 0.082, "cells": 4}, "mean_coordination": {"mean": 6.075, "standard_error": 0.057, "cells": 6}, "mean_bond_length_angstrom": {"mean": 2.049, "standard_error": 0.003, "cells": 6}, "formation_energy_ev_per_atom": {"mean": -3.548, "standard_error": 0.004, "cells": 6}, "reuss_lower_bound_on_youngs_modulus_gpa": 106.344, "neighbours": {"Hf": {"O": {"number": 6.578, "median_distance_angstrom": 2.115}}, "O": {"Hf": {"number": 1.678, "median_distance_angstrom": 2.115}, "Ti": {"number": 1.035, "median_distance_angstrom": 1.917}, "Zr": {"number": 0.325, "median_distance_angstrom": 2.128}}, "Ti": {"O": {"number": 5.308, "median_distance_angstrom": 1.917}}, "Zr": {"O": {"number": 6.5, "median_distance_angstrom": 2.128}}}, "spectrum": {"note": "Near and below the gap it includes the defect states that so fast a quench leaves.", "photon_energy_ev": [3.3, 3.8, 4.3, 4.8, 5.3, 5.8, 6.3, 6.8, 7.3], "epsilon_2": [0.0, 0.0, 0.05, 0.55, 1.814, 3.221, 3.926, 4.217, 4.685]}, "notes_on_the_results": {"remarks": ["1 of the 6 melts showed Bragg peaks at first, and ended amorphous only when cooled again, faster.", "HSE06's highest filled and lowest empty levels at Γ, which may be a defect's, lie 4.16, 4.14, 4.21, 4.31 eV apart in the cells. It puts the six levels on each side of the gap 1.22 eV further apart, on average, than r²SCAN does.", "Tauc's line is fitted to the cells' mean r²SCAN spectrum of independent electrons, raised by that much, where α is 30,000 to 200,000 cm⁻¹. α first reaches 10,000 cm⁻¹ at 4.45 eV and 100,000 cm⁻¹ at 5.05 eV.", "The cells' own indices are 2.197, 2.246, 2.190, 2.169, and those cells' mean density is 6.944 g/cm³."]}, "run_times": ["melt and quench on the learned potential PET-MAD-S 1.6 (with VASP's single points, to correct its pressure), 6 runs (99 to 102 atoms): 3,939 to 11,639 s each on 4 vCPUs (AMD EPYC, Intel Xeon).", "r²SCAN+rVV10 relaxation in VASP, 6 runs (99 to 102 atoms): 440 to 8,438 s each on 16 vCPUs (AMD EPYC, Intel Xeon).", "r²SCAN response to a field in VASP, 4 runs (99 to 102 atoms): 894 to 2,220 s each on 16 vCPUs (AMD EPYC, Intel Xeon).", "r²SCAN+rVV10 force constants in VASP, 4 runs (99 to 102 atoms): 765 to 1,383 s each on 16 vCPUs (AMD EPYC).", "r²SCAN+rVV10 elastic constants in VASP, 6 runs (99 to 102 atoms): 1,147 to 3,024 s each on 16 vCPUs (AMD EPYC, Intel Xeon).", "HSE06 levels in VASP, 4 runs (99 to 102 atoms): 258 to 375 s each on 16 vCPUs (AMD EPYC, Intel Xeon).", "r²SCAN optical spectrum in VASP, 4 runs (99 to 102 atoms): 631 to 1,070 s each on 16 vCPUs (AMD EPYC, Intel Xeon)."]}